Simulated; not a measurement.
{"formula": "Sr2Ag9Zn6", "space_group": "P6/mmm", "property": "orbital make-up of the electronic states", "method": {"name": "r²SCAN, with Löwdin's projections of the states", "program": "our DFT code", "known_error": "In our tests on 61 crystals, our DFT code and VASP agreed within 0.05 eV on a centre and 1 point on a share nine times in ten, but another choice of orbitals often changes a share by 10 to 60% of itself, and typically moves a centre by 0.1 eV, or by 0.3 for an early metal's d and 0.7 for a metal's p."}, "notes": ["Our DFT code projects the states on free atoms' orbitals, made orthogonal by Löwdin's method, and our own script averages over energy, so counts and shares are approximate.", "A shell's centre is the mean energy of the middle 80% of its filled states, over all its element's atoms, and its marks are the means around their 10% and 90% points. Its count includes its share of the bonds, so a formally empty shell has one too.", "In our tests against measurement (in arXiv:1505.05245 and arXiv:2007.11150), r²SCAN put the d states of Zn and Cd 1.6 to 3.2 eV too high.", "Energies are from the Fermi level, and states are counted down to −12 eV, or −17 for Zn 3d. A shell may have gaps between its marks, so its centre is a mean and needn't be a level. Weight in a distant band can pull a mark far out, and the centre too.", "Densities of states are of both spins, and are converged to about 5%, except beside narrow peaks and in dips. Those at the Fermi level are averaged over about 0.1 eV, so beside a steep edge they take in its tail.", "The empty d shell of Sr is projected on for the shares, and not for the counts.", "The d shell of Sr is wide enough to take in part of the neighbours' states, so its weight at the Fermi level can be too high."], "caution": "Some of these results are doubtful; see the notes after them.", "values": {"filled_shells": {"Ag 4d": {"electrons_per_atom": 9.9, "centre_eV": -5.08, "lower_mark_eV": -6.4, "upper_mark_eV": -4.2}, "Zn 3d": {"electrons_per_atom": 10.0, "centre_eV": -7.55, "lower_mark_eV": -7.8, "upper_mark_eV": -6.8}}, "states_at_the_fermi_level_per_eV_per_atom": 0.32, "mean_states_per_eV_per_atom_in_ranges_from_the_fermi_level": {"−1.5 to 0 eV": 0.33, "−0.3 to 0 eV": 0.36, "0 to 0.3 eV": 0.3, "0 to 1.5 eV": 0.36}, "shares_at_the_fermi_level_percent": {"Sr 4d": 18, "Ag 4d": 6, "Zn 3d": 1, "the rest": 75}, "states_at_the_fermi_level_per_eV_per_atom_of_its_element": {"Sr 4d": 0.48, "Ag 4d": 0.04, "Zn 3d": 0.005}}, "structure": {"cell": {"a": 5.698, "c": 12.686}, "sites": [["Sr", "2e", 0, 0, 0.1776], ["Ag", "3f", 0.5, 0, 0], ["Ag", "6i", 0.5, 0, 0.3354], ["Zn", "2d", "1/3", "2/3", 0.5], ["Zn", "4h", "1/3", "2/3", 0.1666]], "relaxed_in": "r²SCAN", "starting_structure": "a calculated one from the Alexandria database"}, "ground_state": {"method": "r²SCAN", "program": "our DFT code", "energy_above_hull_meV_per_atom": 103, "magnetic_order": "none"}, "notes_on_the_results": {"notes": ["Within 1.5 eV of the Fermi level the density of states, per eV and atom and averaged over about 0.1 eV, is highest (0.46) at +0.70 eV. Within 1.5 eV of the Fermi level it is lowest (0.23) at −1.20 eV.", "The rest of the states lies in shells that aren't named, such as most elements' outer s, or in no orbital, as between the atoms. At the Fermi level it is so large that the named shells are a poor description. Most metals' empty p shells aren't projected on, so their neighbours' counts and shares take in part of that weight."]}, "run_times": {"this_property": ["Our DFT code, r²SCAN single point with density of states, 2 runs (17 atoms, 147 k-points, 1,014-point k-mesh for the density of states): 43 to 51 s each on 16 vCPUs (Intel Xeon).", "Of these, the runs added for the analysis of the shells (methods run: r²SCAN) used 14 vCPU-minutes.", "Of these, the runs added for the analysis of the Fermi level (methods run: r²SCAN) used 11 vCPU-minutes.", "A calculation may also rest on runs that weren't added for it."]}}